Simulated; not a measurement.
{"formula": "NaSrFeH6", "space_group": "F-43m", "property": "magnetic ground state among collinear orders", "method": {"name": "r²SCAN", "program": "dft", "known_error": "On insulators without a U in our tests, it told rightly whether a magnet has a net moment or is an antiferromagnet in 124 of 135, missed measured ordered moments by 0.4 μB on average, and gave an order to 9 of 22 that really have none. Its competing phases and elements may have used any of our builds. Put on one zero, their energies agreed within 0.13 meV per atom in nine of ten, but about one magnetic run in fifty ended in another state."}, "notes": ["The moments are spins alone, and a site's is that within a sphere whose radius is about 0.4 of its atom's shortest bond.", "r²SCAN puts the magnetic metals Cr, Fe and Co too low in energy beside many of their compounds, so this crystal's energy above the hull may be too high."], "caution": "Some of these results are doubtful; see the notes after them.", "values": {"magnetic_order": "antiferromagnetic", "kind_of_order_is_decided_in_this_method": true, "net_moment_μB_per_formula_unit": 0.0, "site_moments_μB": {"Fe": [0.83, -0.83]}, "list_of_orders_from_another_structure_or_filling": [{"order": "the ground state's order (spins opposed in 2/3 of the Fe–Fe pairs at 5.17 Å and none at 7.31 Å)", "energy_meV_per_magnetic_atom": -349}, {"order": "spins opposed in half of the Fe–Fe pairs at 5.17 Å and all at 7.31 Å", "energy_meV_per_magnetic_atom": -83}, {"order": "spins opposed in 2/3 of the Fe–Fe pairs at 5.17 Å and 1/3 at 7.31 Å", "energy_meV_per_magnetic_atom": -70}, {"order": "parallel spins", "energy_meV_per_magnetic_atom": 0}]}, "structure": {"cell": {"a": 7.309}, "sites": [["Na", "4a", 0, 0, 0], ["Sr", "4b", 0.5, 0.5, 0.5], ["Fe", "4c", 0.25, 0.25, 0.25], ["H", "24g", 0.0327, 0.25, 0.25]], "relaxed_in": "r²SCAN", "starting_structure": "a calculated one, made by putting other elements into a structure from the Materials Project or the Crystallography Open Database and relaxing it with the learned potential PET-OMat"}, "ground_state": {"method": "r²SCAN", "program": "dft", "energy_above_hull_meV_per_atom": 29}, "notes_on_the_results": {"notes": ["By their coarse meshes of k-points, the list's energies can be several meV off.", "Spins are opposed in 2/3 of the Fe–Fe pairs at 5.17 Å and in none at 7.31 Å. The spins form alternating (100) layers, 3.7 Å apart.", "This is the lowest state found from eight collinear starts. The list's distances and energies, per Fe, are from rougher runs with fewer k-points, on the structure to which parallel spins first relaxed. With the two compared states relaxed and with the full k-points, this state lies 0.7 meV per Fe below parallel spins. The list leaves out the state without moments, which lies at +398. In the list, the states at −83, −70 and 0 are metals.", "Parallel spins gain 361 meV per Fe by a distortion that changes the crystal's symmetry, to which an opposed order led, and the comparison allows for that.", "In its magnetic order, a distortion strains the crystal by up to 2.0% and shifts atoms by up to 0.04 Å, which is averaged out in the structure that is given.", "The list is from before parallel spins gained 361 meV per Fe, so its differences hold much of that gain, and aren't couplings of the spins.", "Without a U, the gap in r²SCAN of a compound with moments on an open d shell can be several times too narrow."]}}